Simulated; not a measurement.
{"formula": "PdCrSbO6", "space_group": "P4_2nm", "property": "magnetocrystalline anisotropy and orbital moments", "method": {"name": "r²SCAN with spin–orbit coupling, in the projected form, by second variation, without the spins' canting", "program": "dft", "known_error": "On insulators with first-row d³ or high-spin d⁵ ions in our tests, it missed the measured anisotropy by up to 0.35 meV per magnetic atom. On eight of those in the DFT code, second variation missed by up to 0.13 meV, which was half of that crystal's measured value, and gave the wrong sign for one with a tiny anisotropy. r²SCAN has no unique form for spins that can tilt. On 60 random magnets with small cells, in the DFT code but with older PAW data and coarser k-meshes, the spin–orbit part in its multicollinear form, which we trust less, differed from the projected form's by a median of 21%, and had the other sign for 6."}, "notes": ["Spin–orbit coupling is added to the collinear state by second variation. In r²SCAN the spin moments within atomic spheres are Cr ±2.33 μB. This calculation leaves out the U, so its moments and gap differ from the ground state's. Without spin–orbit coupling, and on a rough k-mesh, the gap is about 0.5 eV.", "The anisotropy is for 0 K, and includes the dipolar energy. We haven't tested the orbital moments against measurements.", "The remaining notes are on the crystal's structure and ground state.", "In our tests on oxides, the gap in r²SCAN with a U missed measured ones by 0.5 eV on average, and was about as often too wide as too narrow.", "r²SCAN+U can choose the wrong magnetic order, or give one to a crystal that really has none."], "caution": "Some of these results are doubtful; see the notes after them.", "values": {"anisotropy_constant_MJ_per_m3": -0.21, "anisotropy_energy_meV_per_magnetic_atom": -0.13, "easy_plane_at_right_angles_to": "c", "direction_is_clear_of_the_known_error": false, "orbital_moments_μB": {"spins along c": {"Pd": 0.0, "Cr": -0.02}, "spins along a": {"Pd": 0.003, "Cr": -0.024}}}, "structure": {"cell": {"a": 4.572, "c": 9.241}, "sites": [["Pd", "2a", 0, 0, 0], ["Cr", "2a", 0, 0, 0.333], ["Sb", "2a", 0, 0, 0.6658], ["O", "4c", 0.1925, 0.1925, 0.1689], ["O", "4c", 0.1924, 0.1924, 0.4993], ["O", "4c", 0.1946, 0.1946, 0.8315]], "relaxed_in": "r²SCAN+U (U = 1 eV on Cr)", "starting_structure": "a calculated one from the Alexandria database"}, "ground_state": {"method": "r²SCAN+U", "program": "dft", "energy_above_hull_meV_per_atom": 7, "magnetic_order": "antiferromagnetic"}, "notes_on_the_results": {"notes": ["In the calculated order, spins are opposed in all of the Cr–Cr pairs at 4.57 Å and in half at 5.64 Å. The real crystal's pattern can be another.", "The spins come out lying in the plane at right angles to c. Along c they cost 0.129 meV per magnetic atom more, so K = −0.214 MJ/m³, to within about 0.003 from the k-points and their smearing. In our tests on insulators semilocal functionals have missed by as much as this K, so which direction is easiest is in some doubt.", "In meV per magnetic atom, the energy along a less that along c is made of −0.141 from spin–orbit coupling in second variation and +0.012 from the dipolar fields between the atoms (without a sample's shape). Half the change in each element's spin–orbit energy is Pd −0.054, Cr −0.083, Sb +0.002, O −0.003. That splits what two elements cause together equally between them, and would add up to the first part if second order were exact.", "Orbital moments are means over a site's atoms, projected on orthogonalised (Löwdin) atomic orbitals, in second variation, and positive where parallel to the atom's spin.", "The dipolar part is summed over the spin density of the run without spin–orbit coupling. It leaves out each atom's field on itself, taking an atom to be all the points that lie nearest to it. With touching spheres as the atoms, it would be +0.007 meV per magnetic atom, in place of +0.012.", "In its projected form, r²SCAN sees the spin density only along the direction that is being tested, so a tilt of the spins away from that direction has no exchange field. Symmetry lets the spins cant when they lie along some of these directions. The projected form leaves out the energy of that canting, which can exceed the whole anisotropy, and reverse its sign. Second variation in the multicollinear form, which includes canting but can also give an ion a false anisotropy, above all one of spin ½, would make the whole energy along a less that along c −0.139 meV per magnetic atom, in place of −0.129.", "The finest k-mesh has 600 points, with a smearing of 0.05 eV. The directions are compared by their free energies at that smearing. The PAW data and the cutoff, of 594 eV, are the defaults of the DFT code."]}, "run_times": {"this_property": ["r²SCAN single point (36 atoms, 75 k-points, spin-polarised): 15 s on 8 vCPUs (Intel Xeon).", "NumPy and SciPy, dipolar sum over the spin density: 10 s on 8 vCPUs (Intel Xeon).", "r²SCAN single point with force-theorem magnetic anisotropy, continued from the converged state, 2 runs (36 atoms, 75 k-points, 600-point k-mesh for the non-self-consistent bands, spin-polarised): 3.3 to 4.4 min each on 8 vCPUs (Intel Xeon).", "Together these used 65 vCPU-minutes."]}}